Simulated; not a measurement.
{"formula": "Nd3NbO7", "space_group": "Pnma", "property": "elastic stiffness", "method": {"name": "r²SCAN, from the stresses under strains of about 1% with the atoms relaxed, at 0 K", "program": "our DFT code", "known_error": "In our tests of r²SCAN on semiconductors and insulators without moments, the bulk modulus was typically 6% from the measured one (167 crystals), and the shear modulus 4%, mostly too high (57)."}, "notes": ["The constants are the independent ones, in Voigt's notation, with x along a and y in the plane of a and b.", "The first three moduli are a polycrystal's, as Hill's means of Reuss's and Voigt's bounds, and they give the sound speeds and the Debye temperature. The hydrostatic bulk modulus is a single crystal's, in the limit of zero pressure. The minimum conductivity is Cahill's estimate of what vibrations alone would carry in the same solid fully disordered, at high temperature, and isn't the crystal's.", "An elastically stable crystal can still have unstable vibrations.", "With 4f held in the core, any softening from those electrons' order or their response to a strain is left out. In our tests on 19 such crystals of trivalent lanthanides, eight of them elements, the bulk modulus was typically 4% from the measured one.", "The remaining notes are on the crystal's structure and ground state.", "Nd is calculated as trivalent, with its 4f electrons held in the core, so their moment and levels are left out. Its PAW file is pslibrary's, regenerated with an added f projector that was set by agreement with VASP.", "The gap in r²SCAN is usually too narrow, but the 4f levels that are left out, above all Pr's and Tb's, can really lie inside a wide gap, and make the real one narrower still."], "structure": {"cell": {"a": 7.61, "b": 10.947, "c": 7.678}, "sites": [["Nd", "4c", 0.0125, 0.25, 0.2069], ["Nd", "8d", 0.2497, 0.5246, 0.046], ["Nb", "4c", 0.0038, 0.25, 0.7468], ["O", "4c", 0.2465, 0.25, 0.671], ["O", "8d", 0.0365, 0.1275, 0.9474], ["O", "8d", 0.0435, 0.615, 0.4064], ["O", "8d", 0.2438, 0.6176, 0.7723]], "relaxed_in": "r²SCAN", "starting_structure": "a calculated one from the Materials Project"}, "values": {"bulk_modulus_GPa": 128, "shear_modulus_GPa": 69.3, "young_modulus_GPa": 176, "poisson_ratio": 0.27, "elastically_stable": true, "elastic_constants_GPa": {"C11": 248, "C12": 122, "C13": 63.3, "C22": 265, "C23": 93.6, "C33": 149, "C44": 66.0, "C55": 63.5, "C66": 101}, "density_g_per_cm3": 6.62, "hydrostatic_bulk_modulus_GPa": 120, "bulk_modulus_bounds_GPa": [120, 135], "shear_modulus_bounds_GPa": [66.9, 71.8], "universal_anisotropy_index": 0.49, "bulk_over_shear_modulus": 1.84, "young_moduli_along_x_y_z_GPa": [189, 176, 114], "linear_compressibilities_along_x_y_z_per_TPa": [2.27, 0.9, 5.19], "longitudinal_sound_speed_km_per_s": 5.77, "transverse_sound_speed_km_per_s": 3.24, "mean_sound_speed_km_per_s": 3.6, "debye_temperature_K": 439, "minimum_lattice_thermal_conductivity_W_per_m_K": 1.1}, "ground_state": {"method": "r²SCAN", "program": "our DFT code", "energy_above_hull_meV_per_atom": 0, "magnetic_order_without_4f_moments": "none"}, "run_times": {"this_property": ["Our DFT code, r²SCAN relaxation in a fixed cell for the elastic constants, 7 runs (44 atoms, 36 k-points): from 26 s (1 step) to 2.1 min (6 steps) on 16 vCPUs (Intel Xeon), summing to 10 min."]}}